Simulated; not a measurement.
{"formula": "La4NiGe3", "space_group": "Pmm2", "property": "orbital make-up of the electronic states", "method": {"name": "r²SCAN, with Löwdin's projections of the states", "program": "our DFT code", "known_error": "In our tests on 61 crystals, our DFT code and VASP agreed within 0.05 eV on a centre and 1 point on a share nine times in ten, but another choice of orbitals often changes a share by 10 to 60% of itself, and typically moves a centre by 0.1 eV, or by 0.3 for an early metal's d and 0.7 for a metal's p."}, "notes": ["Our DFT code projects the states on free atoms' orbitals, made orthogonal by Löwdin's method, and our own script averages over energy, so counts and shares are approximate.", "A shell's centre is the mean energy of the middle 80% of its filled states, over all its element's atoms, and its marks are the means around their 10% and 90% points. Its count includes its share of the bonds, so a formally empty shell has one too.", "Energies are from the Fermi level, and states are counted down to −12 eV, or −17 for La 5d, Ge 4s and Ge 4p. A shell may have gaps between its marks, so its centre is a mean and needn't be a level. Weight in a distant band can pull a mark far out, and the centre too.", "Densities of states are of both spins, and are converged to about 5%, except beside narrow peaks and in dips. Those at the Fermi level are averaged over about 0.1 eV, so beside a steep edge they take in its tail.", "The rest of the states lies in shells that aren't named, such as most elements' outer s, or in no orbital, as between the atoms. Most metals' empty p shells aren't projected on, so their neighbours' counts and shares take in part of that weight.", "The d shell of La is wide enough to take in part of the neighbours' states, so its weight in the filled states and at the Fermi level can be too high.", "The f shell of La is empty in the free atom, so its count is mixed in from other states, and its weight in the filled states and at the Fermi level depends much on the projection."], "caution": "The crystal's structure or ground state is in some doubt; see the notes after the results.", "structure": {"cell": {"a": 4.195, "b": 4.447, "c": 11.256}, "sites": [["La", "1a", 0, 0, 0], ["La", "1b", 0, 0.5, 0.4866], ["La", "1c", 0.5, 0, 0.7107], ["La", "1d", 0.5, 0.5, 0.2181], ["Ni", "1a", 0, 0, 0.2947], ["Ge", "1b", 0, 0.5, 0.7781], ["Ge", "1c", 0.5, 0, 0.4139], ["Ge", "1d", 0.5, 0.5, 0.9297]], "relaxed_in": "r²SCAN", "starting_structure": "a calculated one from the Alexandria database"}, "values": {"filled_shells": {"La 5d": {"electrons_per_atom": 2.2, "centre_eV": -1.76, "lower_mark_eV": -6.0, "upper_mark_eV": -0.3}, "La 4f": {"electrons_per_atom": 0.1, "centre_eV": -1.39, "lower_mark_eV": -4.2, "upper_mark_eV": -0.2}, "Ni 3d": {"electrons_per_atom": 8.9, "centre_eV": -1.66, "lower_mark_eV": -2.4, "upper_mark_eV": -0.8}, "Ge 4s": {"electrons_per_atom": 1.3, "centre_eV": -8.31, "lower_mark_eV": -9.9, "upper_mark_eV": -5.7}, "Ge 4p": {"electrons_per_atom": 2.8, "centre_eV": -2.32, "lower_mark_eV": -4.5, "upper_mark_eV": -0.7}}, "states_at_the_fermi_level_per_eV_per_atom": 0.76, "mean_states_per_eV_per_atom_in_ranges_from_the_fermi_level": {"−1.5 to 0 eV": 0.81, "−0.3 to 0 eV": 0.78, "0 to 0.3 eV": 0.78, "0 to 1.5 eV": 0.84}, "shares_at_the_fermi_level_percent": {"La 5d": 55, "Ge 4p": 17, "Ni 3d": 9, "La 4f": 6, "Ge 4s": 1, "the rest": 12}, "states_at_the_fermi_level_per_eV_per_atom_of_its_element": {"La 5d": 0.84, "La 4f": 0.093, "Ni 3d": 0.53, "Ge 4s": 0.025, "Ge 4p": 0.35}}, "ground_state": {"method": "r²SCAN", "program": "our DFT code", "energy_above_hull_meV_per_atom": 128, "magnetic_order": "antiferromagnetic", "kind_of_order_is_decided_in_this_method": false}, "notes_on_the_results": {"notes": ["Within 1.5 eV of the Fermi level the density of states, per eV and atom and averaged over about 0.1 eV, is highest (1.74) at the lower end of that range. Within 1.5 eV of the Fermi level it is lowest (0.51) at −1.20 eV.", "The remaining notes are on the crystal's structure and ground state.", "The magnetic order is undecided, since the lowest states are too close to rank with confidence. DFT often gives a metal weak moments that the real one lacks, so this one's may not be real."]}, "run_times": {"this_property": ["Our DFT code, r²SCAN single point with density of states (16 atoms, 216 k-points, 720-point k-mesh for the density of states, spin-polarised): 3.2 min on 16 vCPUs (AMD EPYC)."]}}